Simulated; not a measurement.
{"formula": "CdCl2", "space_group": "R-3m", "property": "orbital make-up of the electronic states", "method": {"name": "r²SCAN+rVV10, with Löwdin's projections of the states", "program": "our DFT code", "known_error": "In our tests on 61 crystals, our DFT code and VASP agreed within 0.05 eV on a centre and 1 point on a share nine times in ten, but another choice of orbitals often changes a share by 10 to 60% of itself, and typically moves a centre by 0.1 eV, or by 0.3 for an early metal's d and 0.7 for a metal's p."}, "notes": ["Our DFT code projects the states on free atoms' orbitals, made orthogonal by Löwdin's method, and our own script averages over energy, so counts and shares are approximate.", "A shell's centre is the mean energy of the middle 80% of its filled states, over all its element's atoms, and its marks are the means around their 10% and 90% points. Its count includes its share of the bonds, so a formally empty shell has one too.", "In our tests against measurement (in arXiv:1505.05245 and arXiv:2007.11150), r²SCAN put the d states of Zn and Cd 1.6 to 3.2 eV too high.", "Energies are from the valence-band top, and states are counted down to −17 eV. A shell may have gaps between its marks, so its centre is a mean and needn't be a level. Weight in a distant band can pull a mark far out, and the centre too.", "The shares of the highest filled and the lowest empty state are means over any states that are degenerate with them. Those within 0.3 eV can differ, since a flatter band nearby can outweigh that state.", "The remaining notes are on the crystal's structure and ground state.", "The gap of a halide in r²SCAN+rVV10 is typically 25 to 35% too narrow, by our tests."], "caution": "Some of these results are doubtful; see the notes after them.", "values": {"filled_shells": {"Cd 4d": {"electrons_per_atom": 10.0, "centre_eV": -6.41, "lower_mark_eV": -6.7, "upper_mark_eV": -5.8}, "Cl 3p": {"electrons_per_atom": 5.6, "centre_eV": -1.41, "lower_mark_eV": -3.4, "upper_mark_eV": -0.2}}, "shares_within_0.3_eV_of_the_valence_band_top_percent": {"Cl 3p": 94, "Cd 4d": 6, "the rest": 1}, "shares_within_0.3_eV_of_the_conduction_band_bottom_percent": {"Cl 3p": 18, "the rest": 82}, "shares_of_the_highest_filled_state_percent": {"Cl 3p": 94, "Cd 4d": 5}, "shares_of_the_lowest_empty_state_percent": {"Cl 3p": 16, "the rest": 84}}, "structure": {"cell": {"a": 3.833, "c": 17.45}, "sites": [["Cd", "3a", 0, 0, 0], ["Cl", "6c", 0, 0, 0.2511]], "relaxed_in": "r²SCAN+rVV10", "starting_structure": "a measured one from the Crystallography Open Database"}, "ground_state": {"method": "r²SCAN+rVV10", "program": "our DFT code", "energy_above_hull_meV_per_atom": 0, "magnetic_order": "none"}, "notes_on_the_results": {"notes": ["The rest of the states lies in shells that aren't named, such as most elements' outer s, or in no orbital, as between the atoms. At the conduction-band bottom it is so large that the named shells are a poor description. Most metals' empty p shells aren't projected on, so their neighbours' counts and shares take in part of that weight."]}, "run_times": {"this_property": ["Our DFT code, r²SCAN+rVV10 single point with density of states (3 atoms, 8×8×8 k-mesh, 17×17×17 k-mesh for the density of states): 16 s on 4 vCPUs (AMD EPYC)."]}}